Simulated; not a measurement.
{"formula": "C6H5Cl2NO", "space_group": "P2_1/c", "property": "band gap", "method": {"name": "HSE06, without phonons or spin–orbit coupling, but for the values that name the coupling", "program": "dft", "known_error": ""}, "notes": ["Coordinates of k are in the reciprocal axes of the conventional cell."], "structure": {"cell": {"a": 7.193, "b": 4.89, "c": 20.28, "beta": 104.29}, "sites": [["C", "4e", 0.0057, 0.0338, 0.1032], ["C", "4e", 0.0487, 0.7343, 0.3573], ["C", "4e", 0.092, 0.0875, 0.6883], ["C", "4e", 0.2425, 0.7342, 0.8587], ["C", "4e", 0.3153, 0.1073, 0.9364], ["C", "4e", 0.3764, 0.5901, 0.398], ["H", "4e", 0.0877, 0.2228, 0.4648], ["H", "4e", 0.1515, 0.5085, 0.601], ["H", "4e", 0.2859, 0.5773, 0.8278], ["H", "4e", 0.4093, 0.2547, 0.9679], ["H", "4e", 0.4728, 0.1077, 0.1004], ["O", "4e", 0.0572, 0.631, 0.2083], ["N", "4e", 0.1283, 0.1266, 0.935], ["Cl", "4e", 0.2503, 0.5681, 0.0486], ["Cl", "4e", 0.3243, 0.265, 0.2181]], "relaxed_in": "r²SCAN+rVV10", "starting_structure": "a measured one from the Crystallography Open Database"}, "values": {"band_gap_eV": 3.07, "gap_type": "indirect", "valence_top_at": "zone-boundary point k = (0, 0.5, 0)", "conduction_bottom_at": "Γ", "least_direct_gap_eV": 3.11, "least_direct_gap_at": "Γ", "band_gap_with_spin_orbit_eV": 3.06}, "ground_state": {"method": "r²SCAN+rVV10", "program": "dft", "energy_above_hull_meV_per_atom": 239, "band_gap_eV": 2.17, "magnetic_order": "none"}, "notes_on_the_results": {"notes": ["The gap with spin–orbit coupling is HSE06's, less the 0.01 eV that the coupling takes from the gap in r²SCAN on this structure."]}, "run_times": {"this_property": ["HSE06 single point with band energies (60 atoms, 18 k-points, bands at 8 k-points): 96 s on 32 vCPUs (Intel Xeon).", "r²SCAN single point, 2 runs (60 atoms): 5 s (16 k-points) and 12 s (60 k-points) on 16 vCPUs (AMD EPYC).", "r²SCAN single point with band energies, 3 runs (60 atoms, 16 k-points): from 9 s (bands at 10 k-points) to 14 s (bands at 41 k-points) on 16 vCPUs (AMD EPYC), summing to 36 s.", "r²SCAN+SOC single point with band energies (60 atoms, 16 k-points, with a search for the band edges over many further k-points): 54 s on 16 vCPUs (AMD EPYC).", "Together these used 80 vCPU-minutes.", "Of these, the runs added for a study of the band edges with spin–orbit coupling (methods run: r²SCAN, r²SCAN+SOC) used 29 vCPU-minutes.", "A calculation may also rest on runs that weren't added for it."]}}